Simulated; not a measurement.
{"subject": "Diffusion of one Zn adatom on Rh(110)", "series": ["Adatoms on Rh(110), in which the adatom changes", "Zn adatoms on metals' fcc (110) faces, in which the substrate's metal changes"], "substrate": "The cell has Rh₈₄ and one adatom, in 10.69 × 11.34 Å at 90°, and is 23.5 Å high. It was cut from the fcc crystal (a = 3.780 Å in PBEsol), with close-packed rows along x, and its lowest 36 atoms are held. The clean slab was relaxed in each semilocal method, also from one random shake, which found nothing lower by over 0.02 eV. No other reconstruction was tried, whatever the real face does.", "method": {"PBEsol": "Plane-wave PAW in the DFT code, with a cutoff of 420 eV (the middle of a smooth one), 3 × 3 k-points centred on Γ, Gaussian smearing of 0.15 eV extrapolated to zero, and a dipole correction. Sites and saddles were run without spin, unless a test of each found a lower magnetic state. Each site and saddle is converged to 0.03 eV/Å on DFT's own forces, and each saddle's DFT curvature along its path is negative or nearly zero, unless a doubt says otherwise. Forces had an SCF tolerance of 1e-6 eV an atom, which is looser than the default. Each energy had the default, and the program's search for lower electronic states. In a magnetic slab that search keeps the order of the slab's moments.", "r²SCAN+rVV10": "Converged in the same way at its own lattice constant (+0.2%), with a cutoff of 450 eV. Its points began at PBEsol's, and it had no search of its own for other sites or paths.", "RPBE": "Converged in the same way at its own lattice constant (+1.9%), with a cutoff of 420 eV. Its points began at PBEsol's, and it had no search of its own for other sites or paths.", "search": "The learned potential PET-MAD-S v1.6.0, corrected to this case's 18 PBEsol points, proposed the structures. From 7 unlike places it found 1 site and traced 2 paths between sites, and 2 exchanges with one surface atom, of which DFT followed the lowest if it came within about 0.6 eV of the hops. Every energy here is DFT's, but which sites a saddle joins, and the stability of each point in other directions, rest on that corrected potential.", "left_out": "The energies have no zero-point or thermal part, and no spin–orbit coupling. The cell is neutral, and the surface has no defects but those named."}, "known_errors": ["Against 87 measured barriers on flat faces, mostly of metals, r²SCAN+rVV10's median error is 26% (0.08 eV), more often too high than too low, which misses our mark of 20%. Between cases that share an adatom or a substrate and differ by over 0.1 eV, it has the right order in 169 of 186 pairs, with a mean error of 47% of the mean difference. The measurements have errors too, and those of different laboratories sometimes differ severalfold. On the 67 that all three have, the median errors are 25% in r²SCAN+rVV10, 26% in PBEsol and 19% in RPBE.", "Against 26 measured adsorption energies of metal atoms, nearly all on metals, r²SCAN+rVV10's median error is 26% (0.53 eV; always guessing the measured median gives 15%), and it binds too strongly in 21. That misses our mark of 10%.", "A harder search from other starts, begun on another potential, was made for 24 random cases of this sort. It changed none of 31 barriers by over 0.03 eV, and 2 more had a value in only one of the searches. Rearranged structures are only met by chance, and it met one over 0.1 eV below the usual search's lowest in 1 of those cases. In one its lowest site was 1.6 eV (20%) higher.", "In 15 random cases on flat metals, two more layers with a finer k-mesh and more vacuum changed barriers by a mean of 0.01 eV (2% of their mean size) and at most 0.03 eV, and adsorption energies by a mean of 0.04 eV (1% or less of their mean size) and at most 0.14 eV. In 1 case the larger cell gave no barrier. In one more the two cells' lowest sites were unlike structures, 2.8 eV apart.", "In 11 random cases on flat metals, a wider cell changed barriers by a mean of 0.01 eV (3% of their mean size) and at most 0.07 eV, and adsorption energies by a mean of 0.04 eV (1% of their mean size) and at most 0.11 eV. In one more the two cells' lowest sites were unlike structures, 1.1 eV apart."], "meanings": "An adsorption energy is from the clean slab and the free atom, and is negative where the atom binds. A barrier for hopping is the highest saddle on the lowest route that was found from the adatom's lowest site to a copy of it, less that site's energy. A structure counts as rearranged, and not as a site, if an atom of the slab has left its place, or if the adatom lies over 2 Å below where it would touch the slab from above (by covalent radii). In an exchange the adatom takes a surface atom's place, and that atom becomes the adatom. Its barrier also counts from the lowest site.", "doubts": ["Some of these results are doubtful; see the notes after them."], "energies_eV": {"barrier for hopping, in the easiest direction": {"PBEsol": 0.361, "r²SCAN+rVV10": 0.317, "RPBE": 0.286}, "barrier for hopping, in any other direction": {"PBEsol": 1.147, "r²SCAN+rVV10": 1.123, "RPBE": 0.858}, "barrier for exchange with a surface atom": {"PBEsol": 0.975, "r²SCAN+rVV10": 0.719, "RPBE": 0.801}, "adsorption energy": {"PBEsol": -2.668, "r²SCAN+rVV10": -2.669, "RPBE": -1.757}}, "agreement_between_methods": ["The barrier for hopping spans 0.075 eV among these 3 methods, or 23% of their mean size.", "The adsorption energy spans 0.912 eV among these 3 methods, or 39% of their mean size.", "Of the easiest hop and exchange, the easiest hop is lower in PBEsol, r²SCAN+rVV10 and RPBE.", "They agree on the sign of each energy that more than one of them gives."], "rates_per_second": {"about": "At 25, 100, 250 and 400 °C, for crossing one copy of that saddle from the site that its barrier counts from, by transition-state theory with no tunnelling or recrossing. Every method takes PBEsol's prefactors, which treat the adatom alone, on a held slab, as a quantum harmonic oscillator. The prefactors haven't been checked against measurements, and an error of 0.1 eV in a barrier changes a rate 49-fold at 25 °C and 5.6-fold at 400 °C.", "hopping, in the easiest direction": {"prefactor": "2.1e12, 2.1e12, 2.1e12, 2.1e12 (from vibrations of 2.6, 4.4 and 5.4 THz at the site, and 4.7 and 6.0 THz across the saddle)", "PBEsol": "1.7e6, 2.9e7, 7.1e8, 4.3e9", "r²SCAN+rVV10": "9.4e6, 1.1e8, 1.9e9, 9.1e9", "RPBE": "3.1e7, 2.9e8, 3.8e9, 1.6e10", "fastest_over_slowest": "19, 10, 5.3, 3.6"}, "hopping, in any other direction": {"prefactor": "4.1e12, 4.1e12, 4.0e12, 4.0e12 (from vibrations of 2.6, 4.4 and 5.4 THz at the site, and 3.0 and 5.1 THz across the saddle)", "PBEsol": "1.7e-7, 1.3e-3, 3.6e1, 1.0e4", "r²SCAN+rVV10": "4.3e-7, 2.8e-3, 6.1e1, 1.6e4", "RPBE": "1.3e-2, 1.1e1, 2.2e4, 1.5e6", "fastest_over_slowest": "7.7e4, 8.0e3, 6.1e2, 1.5e2"}, "exchange with a surface atom": {"prefactor": "2.1e12, 2.1e12, 2.1e12, 2.1e12 (assumed to be that for hopping in the easiest direction, so these rates may be tenfold off or more)", "PBEsol": "7.1e-5, 1.5e-1, 8.7e2, 1.1e5", "r²SCAN+rVV10": "1.5e0, 4.2e2, 2.5e5, 8.9e6", "RPBE": "6.2e-2, 3.3e1, 4.1e4, 2.2e6", "fastest_over_slowest": "2.1e4, 2.9e3, 2.9e2, 83"}}, "routes_in_PBEsol": {"barrier for hopping, in the easiest direction": "The route runs along the close-packed rows. On the corrected potential the route has 1 move, of 2.7 Å, and advances by (2.7, 0.0) Å.", "barrier for hopping, in any other direction": "The route runs across the close-packed rows. On the corrected potential the route has 1 move, of 3.8 Å, and advances by (0.0, 3.8) Å.", "barrier for exchange with a surface atom": "On the corrected potential the Rh atom that is pushed out ends 4.7 Å from where the adatom was, across the close-packed rows."}, "sites_and_saddles_in_PBEsol": {"lowest site": {"place": "a hollow of the trough", "nearest_neighbours_A": "1 Rh at 2.51, 4 Rh at 2.61", "height_over_the_clean_slab's_outermost_atom_A": 1.22, "most_displaced_atom_of_the_slab": "Rh, by 0.09 Å", "adatom's_Bader_charge_e": 0.29, "adatom's_Hirshfeld_moment_muB": 0.0, "change_in_the_work_function_eV": -0.05, "atoms_around_the_adatom_A": "Zn 0.00 0.00 0.00; Rh 0.00 0.00 -2.51; Rh -1.35 -1.89 -1.19; Rh 1.35 1.89 -1.19; Rh 1.35 -1.89 -1.19; Rh -1.35 1.89 -1.19; Rh -2.68 0.00 -2.41; Rh 2.68 0.00 -2.41"}, "saddle of the hop in the easiest direction": {"energy_over_the_lowest_site_eV": 0.361, "place": "a long bridge, in the trough", "nearest_neighbours_A": "2 Rh at 2.40, 2 Rh at 2.79", "height_over_the_clean_slab's_outermost_atom_A": 1.29, "most_displaced_atom_of_the_slab": "Rh, by 0.14 Å", "adatom's_Bader_charge_e": 0.33, "adatom's_Hirshfeld_moment_muB": 0.0, "change_in_the_work_function_eV": -0.09, "adatom's_rough_share_of_the_motion_along_the_path": 0.98, "atoms_around_the_adatom_A": "Zn 0.00 0.00 0.00; Rh 0.00 -2.03 -1.28; Rh 0.00 2.03 -1.28; Rh 1.33 0.00 -2.45; Rh -1.33 0.00 -2.45; Rh 2.68 -1.91 -1.27; Rh 2.68 1.91 -1.27; Rh -2.68 -1.92 -1.27; Rh -2.68 1.91 -1.27"}, "saddle of the hop in another direction": {"energy_over_the_lowest_site_eV": 1.147, "place": "a short bridge, on a row", "nearest_neighbours_A": "2 Rh at 2.46", "height_over_the_clean_slab's_outermost_atom_A": 2.07, "most_displaced_atom_of_the_slab": "Rh, by 0.06 Å", "adatom's_Bader_charge_e": 0.24, "adatom's_Hirshfeld_moment_muB": 0.0, "change_in_the_work_function_eV": -0.24, "adatom's_rough_share_of_the_motion_along_the_path": 1.0, "atoms_around_the_adatom_A": "Zn 0.00 0.00 0.00; Rh -1.38 0.01 -2.03; Rh 1.38 0.01 -2.03; Rh 0.00 -1.86 -3.25; Rh 0.00 1.88 -3.25; Rh -1.34 -3.76 -2.07; Rh 1.34 -3.76 -2.07; Rh -1.34 3.79 -2.07; Rh 1.34 3.79 -2.07; Rh -4.02 0.01 -2.07; Rh 4.02 0.01 -2.07"}, "saddle of the exchange": {"energy_over_the_lowest_site_eV": 0.975, "nearest_neighbours_A": "1 Rh at 2.44, 1 Rh at 2.49, 1 Rh at 2.54, 1 Rh at 2.78, 1 Rh at 2.82, 1 Rh at 2.91", "height_over_the_clean_slab's_outermost_atom_A": 0.68, "most_displaced_atom_of_the_slab": "Rh, by 1.62 Å, with its neighbours 1 Zn at 2.44, 1 Rh at 2.46, 1 Rh at 2.59, 1 Rh at 2.63, 1 Rh at 2.73 Å", "adatom's_Bader_charge_e": 0.33, "adatom's_Hirshfeld_moment_muB": 0.0, "change_in_the_work_function_eV": -0.03, "adatom's_rough_share_of_the_motion_along_the_path": 0.34, "atoms_around_the_adatom_A": "Zn 0.00 0.00 0.00; Rh 0.36 -2.41 0.15; Rh -1.30 0.85 -1.95; Rh 1.43 0.84 -1.93; Rh 0.07 2.70 -0.67; Rh -2.54 -1.04 -0.65; Rh 2.62 -1.10 -0.64; Rh 0.08 -1.05 -3.24; Rh -1.23 -2.91 -1.88; Rh -2.61 2.72 -0.67; Rh 1.44 -2.96 -1.99; Rh 2.75 2.73 -0.67"}, "end of the exchange": {"nearest_neighbours_A": "1 Rh at 2.63, 1 Rh at 2.64, 1 Rh at 2.65, 1 Rh at 2.67, 1 Rh at 2.69, 1 Rh at 2.70, 1 Rh at 2.71, 1 Rh at 2.74", "height_over_the_clean_slab's_outermost_atom_A": 0.13, "most_displaced_atom_of_the_slab": "Rh, by 2.68 Å, with its neighbours 1 Rh at 2.50, 1 Rh at 2.52, 1 Rh at 2.53, 1 Zn at 2.63, 1 Rh at 2.68 Å", "place": "in the place of the atom that it pushed out", "adatom's_Bader_charge_e": 0.38, "adatom's_Hirshfeld_moment_muB": 0.0, "change_in_the_work_function_eV": -0.09, "atoms_around_the_adatom_A": "Zn 0.00 0.00 0.00; Rh 1.52 -1.84 1.11; Rh -1.30 1.89 -1.32; Rh -1.32 -1.86 -1.35; Rh 1.37 1.88 -1.32; Rh -2.68 0.02 -0.13; Rh 1.36 -1.86 -1.41; Rh 0.04 0.02 -2.71; Rh 2.74 -0.02 -0.09; Rh 0.04 -3.72 -0.11; Rh -2.64 0.02 -2.70; Rh 0.04 3.79 -0.14; Rh 2.71 0.02 -2.72"}}, "clean_surface": {"work_function_eV": {"PBEsol": 4.78, "r²SCAN+rVV10": 4.71, "RPBE": 4.5}, "top_layer's_d_band_centre_from_the_Fermi_level_eV": {"PBEsol": {"Rh": -1.75}}, "largest_Hirshfeld_moment_of_an_atom_muB": {"PBEsol": 0.0, "r²SCAN+rVV10": 0.97, "RPBE": 0.0}}, "free_atom": {"moment_muB": {"PBEsol": 0.0, "r²SCAN+rVV10": 0.0, "RPBE": 0.0}}, "notes_on_the_results": {"doubts": ["The clean slab is magnetic in r²SCAN+rVV10 (up to 0.97 μB on an atom), but not in PBEsol and RPBE. That magnetism may be an error of the functional, which its values then carry."]}, "run_times": ["r²SCAN+rVV10 relaxation of a bulk metal in the DFT code (1 atoms): 9 s on 8 vCPUs (AMD EPYC).", "r²SCAN+rVV10 relaxation of a clean slab (84 atoms): 2,043 s on 16 vCPUs (AMD EPYC).", "PBEsol relaxation of a bulk metal in the DFT code (1 atoms): 8 s on 8 vCPUs (AMD EPYC).", "PBEsol relaxation of a clean slab, 2 runs (84 atoms): 88 to 456 s each on 16 vCPUs (AMD EPYC).", "search for sites and paths on the learned potential PET-MAD-S v1.6.0 (85 atoms): 155 s on 8 vCPUs (Intel Xeon).", "PBEsol single points that steer the search in the DFT code, 2 runs (85 atoms): 18 to 19 s each on one H100.", "search for sites and paths on the learned potential PET-MAD-S v1.6.0, corrected to the DFT points so far, 2 runs (85 atoms): 244 to 267 s each on 8 vCPUs (Intel Xeon).", "PBEsol points that settle a minimum, and its search for lower states, in the DFT code, 2 runs (85 atoms): 38 to 44 s each on one H100.", "PBEsol points that settle a saddle, and its search for lower states, in the DFT code, 3 runs (85 atoms): 37 to 39 s each on one H100.", "PBEsol single point of a clean slab, with the search for lower states, in the DFT code (84 atoms): 378 s on 16 vCPUs (AMD EPYC).", "PBEsol states of a free atom in the DFT code (1 atoms): 11 s on 8 vCPUs (AMD EPYC).", "PBEsol single points for the adatom's vibrations in the DFT code, 3 runs (85 atoms): 21 to 44 s each on one H100.", "r²SCAN+rVV10 single point of a clean slab, with the search for lower states, in the DFT code (84 atoms): 506 s on 16 vCPUs (AMD EPYC).", "r²SCAN+rVV10 states of a free atom in the DFT code (1 atoms): 23 s on 8 vCPUs (AMD EPYC).", "r²SCAN+rVV10 points that settle a minimum, and its search for lower states, in the DFT code (85 atoms): 42 s on one H100.", "r²SCAN+rVV10 points that settle a saddle, and its search for lower states, in the DFT code, 3 runs (85 atoms): 48 to 96 s each on one H100.", "RPBE relaxation of a bulk metal in the DFT code (1 atoms): 8 s on 8 vCPUs (AMD EPYC).", "RPBE relaxation of a clean slab, 2 runs (84 atoms): 84 to 387 s each on 16 vCPUs (AMD EPYC).", "RPBE single point of a clean slab, with the search for lower states, in the DFT code (84 atoms): 395 s on 16 vCPUs (AMD EPYC).", "RPBE states of a free atom in the DFT code (1 atoms): 7 s on 8 vCPUs (AMD EPYC).", "RPBE points that settle a minimum, and its search for lower states, in the DFT code (85 atoms): 33 s on one H100.", "RPBE points that settle a saddle, and its search for lower states, in the DFT code, 3 runs (85 atoms): 37 to 48 s each on one H100."]}